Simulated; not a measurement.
{"formula": "LiDySn", "space_group": "P6_3mc", "property": "surface energy and work function", "of": {"face": "(0 0 0 1)", "terminations": ["half a plane of Dy, with 3 Li at 1.51 Å beneath it as cut", "half a plane of Dy, with Li at 1.32 Å beneath it as cut"]}, "method": {"name": "r²SCAN on a slab", "program": "our DFT code", "known_error": "In our r²SCAN tests, work functions were 0.2 eV too low on average and up to 0.7 (37 faces of 16 crystals), and five elements' mean surface energies within 21% of measurement; compounds' are untested."}, "notes": ["The surface stress is rough: in our test on one face of a metal, it went from 0.8 to 1.9 N/m with the mesh and the thickness.", "The cut leaves half of one plane on each side, and a face that ends in a whole plane can have very different values.", "The cut breaks 16.0 Dy–Sn (3.17 to 3.35 Å), 16.0 Li–Dy (3.16 to 3.44 Å), 5.3 Dy–Dy (3.67 to 3.69 Å) and 5.3 Li–Sn (3.04 to 3.23 Å) bonds per nm², for the two new faces together.", "The slab's two sides differ, so its energy and stress are their means, and any pair of numbers is in the order of the terminations.", "The slab is bare and stoichiometric. A learned potential (PET-OMat) chose its cut and starting positions, from which r²SCAN relaxed it, with its middle held. A reconstruction may have been missed, and no other thickness was tried.", "The values leave out spin–orbit coupling.", "The remaining notes are on the crystal's structure and ground state.", "Dy is calculated as trivalent, with its 4f electrons held in the core, so their moment and levels are left out. Its PAW file is pslibrary's, regenerated with an added f projector that was set by agreement with VASP.", "The ground state's values with spin–orbit coupling are our DFT code's without it, plus the changes that VASP finds in r²SCAN, since our DFT code can't add it with our PAW files that hold 4f electrons in the core."], "caution": "The crystal's structure or ground state is in some doubt; see the notes after the results.", "values": {"mean_surface_energy_J_per_m2": 1.34, "work_function_eV": [2.19, 2.35], "mean_tensile_surface_stress_averaged_over_directions_N_per_m": -0.2, "outer_atoms_move_out_from_slab_middle_A": [{"Dy": -0.35}, {"Dy": -0.27}]}, "structure": {"cell": {"a": 9.315, "c": 7.349}, "sites": [["Li", "2b", "1/3", "2/3", 0], ["Li", "6c", 0.1668, 0.8332, 0.3818], ["Dy", "2a", 0, 0, 0.1729], ["Dy", "6c", 0.4883, 0.5117, 0.679], ["Sn", "2b", "1/3", "2/3", 0.4135], ["Sn", "6c", 0.1667, 0.8333, 0.9429]], "relaxed_in": "r²SCAN", "starting_structure": "a calculated one from the Materials Project", "slab": {"atoms": 48, "thickness_A": 14.7, "surface_cell": {"a": 9.32, "b": 9.32, "gamma": 120.0}}}, "ground_state": {"method": "r²SCAN", "program": "our DFT code", "energy_above_hull_meV_per_atom": 0, "magnetic_order_without_4f_moments": "none"}, "notes_on_the_results": {"notes": ["Another cut of this face gives 1.44 J/m², as the mean of its two sides.", "Another cut of this face gives 1.26 J/m², as the mean of its two sides.", "The remaining notes are on the crystal's structure and ground state.", "The ground state's bands, in r²SCAN, touch or overlap only slightly, and that functional can close a real gap."]}, "run_times": {"this_property": ["The learned potential PET-OMat, first guess at the structure, which DFT may not use (24 atoms): 9 s on 4 vCPUs (Intel Xeon).", "The learned potential PET-OMat, screening and relaxations of candidate slabs, 4 runs: from 85 s (at most 112 atoms, 1 face) to 5.5 min (at most 112 atoms, 10 faces) on 16 vCPUs (AMD EPYC), summing to 12 min.", "Our DFT code, r²SCAN relaxation in a fixed cell, 7 runs (cell with vacuum): from 55 s (48 atoms, 16 k-points, 6 steps) to 5.5 min (96 atoms, 12 k-points, 7 steps) on 16 vCPUs (AMD EPYC), summing to 13 min.", "Our DFT code, r²SCAN single point, 11 runs: from 23 s (24 atoms, 324 k-points) to 8.5 min (96 atoms, 20 k-points, cell with vacuum) on 16 vCPUs, summing to 22 min.", "Together these used 12 vCPU-hours.", "These runs were for 7 cuts of its faces together."]}}